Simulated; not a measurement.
{"formula": "Ca2LaGa6", "space_group": "P6/mmm", "property": "plasma frequency and Fermi velocity", "method": {"name": "r²SCAN", "program": "The DFT code and BoltzTraP2 26.3.1", "known_error": "In our tests on 28 metals, its plasma frequencies missed the measured ones by 13% in the median and were mostly too high, most of all in the magnets Fe and FeSn, at 1.7 and 2.6 times the measured."}, "notes": ["BoltzTraP2 interpolated the bands from 555 irreducible k-points. The sums over the Fermi surface are at 300 K, without spin–orbit coupling. The plasma frequency is Drude's, unscreened. All electrons are taken to have one mean free path λ, which isn't calculated. Correlations that make electrons heavier are left out."], "structure": {"cell": {"a": 7.357, "c": 4.475}, "sites": [["Ca", "2c", "1/3", "2/3", 0], ["La", "1a", 0, 0, 0], ["Ga", "6k", 0.334, 0, 0.5]], "relaxed_in": "r²SCAN", "starting_structure": "a calculated one from the Alexandria database"}, "values": {"plasma_frequency_eV": 2.88, "rms_fermi_velocity_1e5_m_per_s": 4.7, "resistivity_times_mean_free_path_1e-16_ohm_m2": 30.4, "lowest_plasma_frequency_eV": 2.86, "highest_plasma_frequency_eV": 2.92, "resistivity_times_mean_free_path_along_best_axis_1e-16_ohm_m2": 26.8, "resistivity_times_mean_free_path_along_worst_axis_1e-16_ohm_m2": 32.6}, "ground_state": {"method": "r²SCAN", "program": "dft", "energy_above_hull_meV_per_atom": 16, "magnetic_order": "none"}, "notes_on_the_results": {"notes": ["The plasma frequency is 2.86 eV in the ab plane and 2.92 along c, with a root mean square of 2.88. On their own k-mesh, these sums have 0.34 states per eV and atom at the Fermi level.", "The resistivity times λ is 32.6 × 10⁻¹⁶ Ω m² in the ab plane and 26.8 along c, with a harmonic mean of 30.4."]}, "run_times": {"this_property": ["r²SCAN single point with band energies, 2 runs (9 atoms, 243 k-points): 18 s (bands at 48 k-points) and 26 s (bands at 96 k-points) on 4 vCPUs (AMD EPYC).", "r²SCAN single point with band energies, 5 runs (9 atoms, 243 k-points): from 7 s (bands at 231 k-points) to 14 s (bands at 555 k-points) on 16 vCPUs (AMD EPYC), summing to 59 s.", "BoltzTraP2, band interpolation and Boltzmann transport, 4 runs (9 atoms): from 4 s (7 bands, 96 irreducible k-points) to 8 s (7 bands, 555 irreducible k-points) on 4 vCPUs (AMD EPYC), summing to 21 s.", "Together these used 20 vCPU-minutes."]}}